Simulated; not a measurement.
{"formula": "BiTeI", "space_group": "P3m1", "property": "the optical frequencies, with the atoms that move in each", "method": {"name": "lattice dynamics at Γ, starting from the crystal as relaxed in r²SCAN+D3", "program": "our DFT code", "run_in": "r²SCAN+D3", "as_run": ["Our DFT code calculated the vibrations at Γ by perturbation theory in r²SCAN+D3, for the relaxed crystal."], "in_general": "The harmonic frequencies at the zone centre of the primitive cell are calculated in the ground state's own method and magnetic order, for a metal or an insulator. They leave out the longitudinal shift, anharmonicity and the rest of the zone, so they can't show that a crystal is stable. Against 15 or more crystals' measurements, r²SCAN's and HSE06's highest frequency was typically 2 or 3% off, more if soft. Our DFT code gives the force constants, or VASP the forces on displaced atoms, from which our own scripts take them. The scripts impose the crystal's symmetry and the acoustic sum rule, and find the modes.", "caveats": ["It is sometimes given in P3, a subgroup of this structure's P3m1."]}, "notes": ["Our DFT code calculated the vibrations at Γ by perturbation theory in r²SCAN+D3, for the relaxed crystal."], "structure": {"cell": {"a": 4.363, "c": 7.025}, "sites": [["Bi", "1a", 0, 0, 0], ["Te", "1b", "1/3", "2/3", 0.2415], ["I", "1c", "2/3", "1/3", 0.7014]], "relaxed_in": "r²SCAN+D3", "starting_structure": "a calculated one from the Materials Project"}, "values": {"lowest_optical_vibration_at_Γ_in_cm⁻¹": 61, "highest_vibration_at_Γ_without_the_longitudinal_shift_in_cm⁻¹": 153}, "notes_on_the_results": {"notes": ["Optical vibrations at Γ in cm⁻¹, each with the element that has the largest share of its kinetic energy: 61 (×2, 65% I), 101 (71% I), 109 (×2, 72% Te), 153 (52% Te). In a polar crystal these are the transverse frequencies.", "Each element's frequency in cm⁻¹, if one of its atoms moved in every primitive cell, all in step, with the other atoms held, as a root mean square over sites and directions: Bi 80, Te 102 and I 69. The root mean square of all the frequencies at Γ, with the three acoustic ones as zero, is 85 cm⁻¹."]}, "run_times": {"this_calculation": ["Our DFT code, r²SCAN+D3 DFPT Γ-point phonons with their ground state (3 atoms, 144 k-points): 74 s on 4 vCPUs (Intel Xeon)."]}}